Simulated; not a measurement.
{"formula": "Mg3Ir4Al", "space_group": "P4/mmm", "property": "optical response and colour of a metal", "method": {"name": "r²SCAN", "program": "dft", "known_error": "In our tests on 21 metals, its reflectance near 633 nm missed the measured one by 4 percentage points in the median, but by 19 to 28 in copper, TiN and AuAl₂, and in an earlier test by 38 in VN."}, "notes": ["The spectrum is that of independent particles, without local fields or spin–orbit coupling. The free electrons' damping isn't calculated, but taken as 0.1 eV. The transitions between bands are smeared by 0.1 eV, and their lifetimes, which would smooth peaks and dips, are left out.", "A reflectance is a flat surface's at normal incidence, and the colour is that of its mirror reflection in daylight. They and ε are means over polarisations. The film is free-standing and has that mean ε, and the sunlight is AM1.5G. The sphere is far smaller than the wavelength, and a value for a range is a mean over photon energy.", "The lowest plasmon is taken as the first energy at which ε₁ rises through zero with an ε₂ under 2, or under 5 if that zero is sharp. The strongest peak of energy loss can lie far higher. Over 8 eV ε₁ often grazes zero, so the plasmon can be many eV wide, and another zero could have counted. Its energy hasn't been tested against measurement."], "values": {"unscreened_plasma_energy_of_free_electrons_eV": 7.26, "least_unscreened_plasma_energy_over_polarisations_eV": 5.78, "polarisation_of_plasmon_and_onset": "across c", "lowest_plasmon_eV": 19.43, "interband_onset_eV": null, "reflectance_percent": {"450 nm": 49, "550 nm": 49, "633 nm": 55, "650 nm": 56}, "permittivity_at_633_nm": {"ε1": -4.4, "ε2": 11}, "interband_ε2": {"0.5 eV": 46, "0.75 eV": 23, "1 eV": 8.4, "1.25 eV": 6.1, "1.5 eV": 6.0, "2 eV": 10, "3 eV": 9.3, "5 eV": 6.1}, "plasmonic_quality_−ε1/ε2_at_633_nm": 0.41, "colour_CIELAB": {"L*": 76, "a*": 4, "b*": 1, "C*": 4}, "sunlight_absorbed_by_an_opaque_piece_percent": 31, "daylight_through_a_10_nm_film_percent": 37, "width_of_hyperbolic_range_eV": 0.0, "absorption_of_a_small_sphere_in_water_um2_per_um3": {"400 to 700 nm": 24, "700 to 1350 nm": 5.1}, "mean_interband_ε2_from_800_to_2500_nm": 14}, "structure": {"cell": {"a": 3.04, "c": 12.444}, "sites": [["Mg", "1a", 0, 0, 0], ["Mg", "2g", 0, 0, 0.2538], ["Ir", "2h", 0.5, 0.5, 0.1279], ["Ir", "2h", 0.5, 0.5, 0.3846], ["Al", "1b", 0, 0, 0.5]], "relaxed_in": "r²SCAN", "starting_structure": "a calculated one from the Alexandria database"}, "ground_state": {"method": "r²SCAN", "program": "dft", "energy_above_hull_meV_per_atom": 57, "magnetic_order": "none"}, "notes_on_the_results": {"notes": ["The free electrons' plasma energy is 7.26 eV (7.9 across c and 5.8 along c). The plasmon is given for light polarised across c, where the crystal conducts best. That polarisation's ε₁ first rises through zero at 3.62 eV, but with an ε₂ of 7.5 that is too damped to count as a plasmon. The lowest zero that is sharp, or has little loss, is the plasmon at 19.43 eV.", "Up to 8 eV, the mean ε₂ of the transitions between bands has a local peak of 11 at 2.5 eV. For light polarised across c, the ε₂ of the transitions between bands is already over 1 at 0.3 eV, the lowest energy that is looked at, so no onset is given. A clear window, in which it stays under 1 just above the plasmon, is looked for only where the plasmon lies under 5 eV.", "The absorption of a small sphere of it in water has no strong, clear peak between 0.5 and 5 eV, but rises to 66 μm² per μm³ by 5 eV. The sphere's plasmon needs ε₁ near −3.5 and a small ε₂.", "From 4.07 eV to 5.18 eV, ε₁ is negative for one polarisation and positive for another, and that is the widest of several such stretches. But to count as hyperbolic it has to be larger in size than ε₂ in both, and no such range is 0.05 eV wide. Within that stretch it comes nearest at 4.72 eV, where ε is −0.83 + 6.6i across c and 1.1 + 6.3i along c."]}, "run_times": {"this_property": ["r²SCAN single point with independent-particle optics (8 atoms, 512 k-points, 128-point k-mesh for the optics, 108 bands, k·p interpolation between the k-points): 52 s on 4 vCPUs (AMD EPYC)."]}}